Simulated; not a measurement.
{"formula": "La7Pd2Ag2", "space_group": "Imm2", "property": "a calculation that gave no result", "of": {"calculation": "the analysis of the Fermi level"}, "method": {"name": "the analysis of the Fermi level, for the crystal as relaxed in r²SCAN", "program": "dft"}, "notes": ["The remaining notes are on the crystal's structure and ground state.", "r²SCAN can give a metal moments that are too large, or that the real one lacks, and can choose the wrong order."], "caution": "The crystal's structure or ground state is in some doubt; see the notes after the results.", "structure": {"cell": {"a": 4.032, "b": 16.458, "c": 10.257}, "sites": [["La", "2a", 0, 0, 0], ["La", "4d", 0, 0.1214, 0.3928], ["La", "4d", 0, 0.3087, 0.6009], ["La", "4d", 0, 0.3671, 0.2454], ["Pd", "4d", 0, 0.2382, 0.904], ["Ag", "2a", 0, 0, 0.6455], ["Ag", "2b", 0, 0.5, 0.7415]], "relaxed_in": "r²SCAN", "starting_structure": "a calculated one from the Alexandria database"}, "ground_state": {"method": "r²SCAN", "program": "dft", "energy_above_hull_meV_per_atom": 41, "magnetic_order": "antiferromagnetic"}, "notes_on_the_results": {"notes": ["The DFT code has no result, since this run didn't finish.", "The remaining notes are on the crystal's structure and ground state.", "In its magnetic order, a distortion strains the crystal by up to 1.0% and shifts atoms by up to 0.06 Å, which is averaged out in the structure that is given."]}, "run_times": {"this_calculation": ["r²SCAN single point with density of states, 2 runs (22 atoms, 9×9×9 k-mesh, 17×17×17 k-mesh for the density of states, spin-polarised): 3.8 to 4.1 h each on 32 vCPUs (AMD EPYC).", "r²SCAN single point with density of states, out of memory (22 atoms, 14×14×14 k-mesh, 17×17×17 k-mesh for the density of states, spin-polarised): 46 s on 16 vCPUs (AMD EPYC).", "Together these used 252 vCPU-hours."]}}